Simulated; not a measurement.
{"formula": "K2VTe3", "space_group": "P-1", "property": "orbital make-up of the electronic states", "method": {"name": "r²SCAN+rVV10, with Löwdin's projections of the states", "program": "our DFT code", "known_error": "In our tests on 61 crystals, our DFT code and VASP agreed within 0.05 eV on a centre and 1 point on a share nine times in ten, but another choice of orbitals often changes a share by 10 to 60% of itself, and typically moves a centre by 0.1 eV, or by 0.3 for an early metal's d and 0.7 for a metal's p."}, "notes": ["Our DFT code projects the states on free atoms' orbitals, made orthogonal by Löwdin's method, and our own script averages over energy, so counts and shares are approximate.", "A shell's centre is the mean energy of the middle 80% of its filled states, over all its element's atoms, and its marks are the means around their 10% and 90% points. Its count includes its share of the bonds, so a formally empty shell has one too.", "Energies are from the valence-band top, and states are counted down to −17 eV. A shell may have gaps between its marks, so its centre is a mean and needn't be a level. Weight in a distant band can pull a mark far out, and the centre too.", "The shares of the highest filled and the lowest empty state are means over any states that are degenerate with them. Those within 0.3 eV can differ, since a flatter band nearby can outweigh that state.", "The rest of the states lies in shells that aren't named, such as most elements' outer s, or in no orbital, as between the atoms. Most metals' empty p shells aren't projected on, so their neighbours' counts and shares take in part of that weight.", "These states are calculated without spin–orbit coupling, which would split Te 5p.", "The remaining notes are on the crystal's structure and ground state.", "Without a U, the gap in r²SCAN+rVV10 of a compound with moments on an open d shell can be several times too narrow.", "r²SCAN+rVV10 can choose the wrong magnetic order, or give one to a crystal that really has none."], "caution": "The crystal's structure or ground state is in some doubt; see the notes after the results.", "values": {"filled_shells": {"K 3p": {"electrons_per_atom": 6.0, "centre_eV": -13.97, "lower_mark_eV": -14.0, "upper_mark_eV": -13.9}, "V 3d": {"electrons_per_atom": 3.8, "centre_eV": -1.63, "lower_mark_eV": -3.3, "upper_mark_eV": -0.1}, "Te 5s": {"electrons_per_atom": 1.8, "centre_eV": -10.34, "lower_mark_eV": -11.0, "upper_mark_eV": -9.6}, "Te 5p": {"electrons_per_atom": 4.7, "centre_eV": -1.86, "lower_mark_eV": -3.1, "upper_mark_eV": -0.6}}, "shares_within_0.3_eV_of_the_valence_band_top_percent": {"V 3d": 63, "Te 5p": 31, "Te 5s": 1, "the rest": 4}, "shares_within_0.3_eV_of_the_conduction_band_bottom_percent": {"V 3d": 67, "Te 5p": 28, "the rest": 4}, "shares_of_the_highest_filled_state_percent": {"V 3d": 61, "Te 5p": 34, "Te 5s": 2, "the rest": 4}, "shares_of_the_lowest_empty_state_percent": {"V 3d": 69, "Te 5p": 26, "the rest": 4}}, "structure": {"cell": {"a": 7.316, "b": 7.628, "c": 9.043, "alpha": 73.57, "beta": 70.87, "gamma": 69.73}, "sites": [["K", "2i", 0.0905, 0.1837, 0.1374], ["K", "2i", 0.3757, 0.5238, 0.3144], ["V", "2i", 0.3683, 0.0508, 0.6753], ["Te", "2i", 0.136, 0.3706, 0.7216], ["Te", "2i", 0.2763, 0.9169, 0.4842], ["Te", "2i", 0.3856, 0.8125, 0.9274]], "relaxed_in": "r²SCAN+rVV10", "starting_structure": "a calculated one from the Open Quantum Materials Database"}, "ground_state": {"method": "r²SCAN+rVV10", "program": "our DFT code", "energy_above_hull_meV_per_atom": 39, "magnetic_order": "antiferromagnetic"}, "notes_on_the_results": {"notes": ["The highest energy at which K 3p holds most of the states is −13.93 eV, and the next band begins 2.70 eV above that.", "The remaining notes are on the crystal's structure and ground state.", "Against the structure on which the magnetic orders were first compared, the lowest one's relaxation strains the crystal by up to 1.5% and shifts atoms by up to 0.09 Å."]}, "run_times": {"this_property": ["Our DFT code, r²SCAN+rVV10 single point with density of states (24 atoms, 60 k-points, 256-point k-mesh for the density of states, spin-polarised): 3.9 min on 16 vCPUs (AMD EPYC)."]}}